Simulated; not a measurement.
{"formula": "CaAu2Ga3", "space_group": "C2/m", "property": "orbital make-up of the electronic states", "method": {"name": "r²SCAN, with Löwdin's projections of the states", "program": "our DFT code", "known_error": "In our tests on 61 crystals, our DFT code and VASP agreed within 0.05 eV on a centre and 1 point on a share nine times in ten, but another choice of orbitals often changes a share by 10 to 60% of itself, and typically moves a centre by 0.1 eV, or by 0.3 for an early metal's d and 0.7 for a metal's p."}, "notes": ["Our DFT code projects the states on free atoms' orbitals, made orthogonal by Löwdin's method, and our own script averages over energy, so counts and shares are approximate.", "A shell's centre is the mean energy of the middle 80% of its filled states, over all its element's atoms, and its marks are the means around their 10% and 90% points. Its count includes its share of the bonds, so a formally empty shell has one too.", "Energies are from the Fermi level, and states are counted down to −12 eV, or −17 for Ga 4s and Ga 4p. A shell may have gaps between its marks, so its centre is a mean and needn't be a level. Weight in a distant band can pull a mark far out, and the centre too.", "Densities of states are of both spins, and are converged to about 5%, except beside narrow peaks and in dips. Those at the Fermi level are averaged over about 0.1 eV, so beside a steep edge they take in its tail.", "The rest of the states lies in shells that aren't named, such as most elements' outer s, or in no orbital, as between the atoms. Most metals' empty p shells aren't projected on, so their neighbours' counts and shares take in part of that weight.", "The empty d shell of Ca is projected on for the shares, and not for the counts.", "The d shell of Ca is wide enough to take in part of the neighbours' states, so its weight at the Fermi level can be too high.", "These states are calculated without spin–orbit coupling, which would split Au 5d."], "caution": "The crystal's structure or ground state is in some doubt; see the notes after the results.", "structure": {"cell": {"a": 16.706, "b": 4.366, "c": 7.267, "beta": 117.82}, "sites": [["Ca", "4i", 0.1235, 0, 0.0909], ["Au", "4i", 0.2181, 0, 0.7265], ["Au", "4i", 0.4942, 0, 0.7921], ["Ga", "4i", 0.0489, 0, 0.4184], ["Ga", "4i", 0.3188, 0, 0.5274], ["Ga", "4i", 0.3329, 0, 0.1473]], "relaxed_in": "r²SCAN", "starting_structure": "a calculated one from the Alexandria database"}, "values": {"filled_shells": {"Au 5d": {"electrons_per_atom": 9.6, "centre_eV": -5.21, "lower_mark_eV": -6.3, "upper_mark_eV": -3.8}, "Ga 4s": {"electrons_per_atom": 1.3, "centre_eV": -6.24, "lower_mark_eV": -9.5, "upper_mark_eV": -1.6}, "Ga 4p": {"electrons_per_atom": 2.3, "centre_eV": -3.42, "lower_mark_eV": -7.8, "upper_mark_eV": -0.5}}, "states_at_the_fermi_level_per_eV_per_atom": 0.34, "mean_states_per_eV_per_atom_in_ranges_from_the_fermi_level": {"−1.5 to 0 eV": 0.39, "−0.3 to 0 eV": 0.35, "0 to 0.3 eV": 0.35, "0 to 1.5 eV": 0.31}, "shares_at_the_fermi_level_percent": {"Ga 4p": 56, "Ca 3d": 16, "Ga 4s": 8, "Au 5d": 7, "the rest": 12}, "states_at_the_fermi_level_per_eV_per_atom_of_its_element": {"Ca 3d": 0.33, "Au 5d": 0.074, "Ga 4s": 0.058, "Ga 4p": 0.38}}, "ground_state": {"method": "r²SCAN", "program": "our DFT code", "energy_above_hull_meV_per_atom": 47, "magnetic_order": "none"}, "notes_on_the_results": {"notes": ["Within 1.5 eV of the Fermi level the density of states, per eV and atom and averaged over about 0.1 eV, is highest (0.44) at −1.20 eV. Within 1.5 eV of the Fermi level it is lowest (0.23) at +1.40 eV.", "The remaining notes are on the crystal's structure and ground state.", "The crystal's relaxation moved far from the starting structure."]}, "run_times": {"this_property": ["Our DFT code, r²SCAN single point with density of states, 2 runs (12 atoms, 486 k-points, 2,560-point k-mesh for the density of states): 95 s to 1.7 min each on 16 vCPUs (AMD EPYC).", "Of these, the runs added for the analysis of the shells (methods run: r²SCAN) used 27 vCPU-minutes.", "Of these, the runs added for the analysis of the Fermi level (methods run: r²SCAN) used 25 vCPU-minutes.", "A calculation may also rest on runs that weren't added for it."]}}